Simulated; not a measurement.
{"formula": "Y3Zr2NbN6", "space_group": "C2/m", "property": "electric field gradients and quadrupole couplings", "method": {"name": "r²SCAN", "program": "dft", "known_error": "In our tests on 74 crystals, 83 quadrupole couplings of various elements lay typically 10% from the measured ones, and within 25% four times in five, though small ones can be far off."}, "notes": ["The gradients are for atoms at rest. Vzz is the tensor's principal value of largest size. A coupling is the size of eQVzz/h, for the isotope's tabulated quadrupole moment Q (Stone, IAEA, INDC(NDS)-0833, 2021). A site's number counts its element's sites in the structure's order."], "caution": "Some of these results are doubtful; see the notes after them.", "structure": {"cell": {"a": 5.714, "b": 9.898, "c": 5.782, "beta": 109.23}, "sites": [["Y", "2a", 0, 0, 0], ["Y", "4g", 0, 0.3342, 0], ["Zr", "4h", 0, 0.167, 0.5], ["Nb", "2d", 0, 0.5, 0.5], ["N", "4i", 0.2429, 0, 0.7318], ["N", "8j", 0.2435, 0.333, 0.73]], "relaxed_in": "r²SCAN", "starting_structure": "a calculated one from the Alexandria database"}, "values": {"sites": {"Y1": {"Vzz_1e21_V_per_m2": -2.69, "asymmetry": 0.26}, "Y2": {"Vzz_1e21_V_per_m2": -2.67, "asymmetry": 0.2}, "Zr": {"Vzz_1e21_V_per_m2": 0.45, "asymmetry": 0.34, "isotope": "91Zr", "quadrupole_coupling_size_MHz": 1.93, "highest_NQR_line_MHz": 0.565}, "Nb": {"Vzz_1e21_V_per_m2": -1.45, "asymmetry": 0.29, "Vzz_axis": "at 55° to its shortest bond (to N)", "isotope": "93Nb", "quadrupole_coupling_size_MHz": 11.2, "highest_NQR_line_MHz": 1.86}, "N1": {"Vzz_1e21_V_per_m2": 0.94, "asymmetry": 0.24, "isotope": "14N", "quadrupole_coupling_size_MHz": 0.466, "highest_NQR_line_MHz": 0.377}, "N2": {"Vzz_1e21_V_per_m2": 0.98, "asymmetry": 0.19, "isotope": "14N", "quadrupole_coupling_size_MHz": 0.484, "highest_NQR_line_MHz": 0.386}}}, "ground_state": {"method": "r²SCAN", "program": "dft", "energy_above_hull_meV_per_atom": 40, "magnetic_order": "none"}, "notes_on_the_results": {"notes": ["At Nb, a coarser mesh of k-points changes the gradient by 9%.", "By Löwdin's projections, Nb's d orbitals hold 3.77 electrons, and dxy + dx²−y² − (dxz + dyz)/2 − dz² is −0.16, with z along the axis of Vzz. These counts move charge from anions to cations, so they compare only between sites with like neighbours, and to about 0.03 electron. A positive imbalance makes Vzz more positive, but uneven p orbitals, which aren't counted, often outweigh it.", "At Y1, Y2, Zr, N1 and N2, a coarser mesh of k-points may change the gradient by up to a quarter, or by 0.04 × 10²¹ V/m² where it is small."]}, "run_times": {"this_property": ["r²SCAN single point with electric field gradients, 2 runs (12 atoms): 11 s (576 k-points) and 15 s (11×11×11 k-mesh) on 16 vCPUs (AMD EPYC).", "r²SCAN single point (12 atoms, 640 k-points): 13 s on 16 vCPUs (AMD EPYC).", "Together these used 10 vCPU-minutes."]}}